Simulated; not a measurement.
{"formula": "LaZrGa3", "space_group": "Cmcm", "property": "orbital make-up of the electronic states", "method": {"name": "r²SCAN, with Löwdin's projections of the states", "program": "our DFT code", "known_error": "In our tests on 61 crystals, our DFT code and VASP agreed within 0.05 eV on a centre and 1 point on a share nine times in ten, but another choice of orbitals often changes a share by 10 to 60% of itself, and typically moves a centre by 0.1 eV, or by 0.3 for an early metal's d and 0.7 for a metal's p."}, "notes": ["Our DFT code projects the states on free atoms' orbitals, made orthogonal by Löwdin's method, and our own script averages over energy, so counts and shares are approximate.", "A shell's centre is the mean energy of the middle 80% of its filled states, over all its element's atoms, and its marks are the means around their 10% and 90% points. Its count includes its share of the bonds, so a formally empty shell has one too.", "Energies are from the Fermi level, and states are counted down to −12 eV, or −17 for La 5d, Zr 4d, Ga 4s and Ga 4p. A shell may have gaps between its marks, so its centre is a mean and needn't be a level. Weight in a distant band can pull a mark far out, and the centre too.", "Densities of states are of both spins, and are converged to about 5%, except beside narrow peaks and in dips. Those at the Fermi level are averaged over about 0.1 eV, so beside a steep edge they take in its tail.", "The rest of the states lies in shells that aren't named, such as most elements' outer s, or in no orbital, as between the atoms. Most metals' empty p shells aren't projected on, so their neighbours' counts and shares take in part of that weight.", "The d shell of La is wide enough to take in part of the neighbours' states, so its weight in the filled states and at the Fermi level can be too high.", "The f shell of La is empty in the free atom, so its count is mixed in from other states, and its weight in the filled states and at the Fermi level depends much on the projection."], "values": {"filled_shells": {"La 5d": {"electrons_per_atom": 2.1, "centre_eV": -1.98, "lower_mark_eV": -6.9, "upper_mark_eV": -0.3}, "La 4f": {"electrons_per_atom": 0.1, "centre_eV": -1.54, "lower_mark_eV": -5.0, "upper_mark_eV": -0.3}, "Zr 4d": {"electrons_per_atom": 2.9, "centre_eV": -1.45, "lower_mark_eV": -4.8, "upper_mark_eV": -0.3}, "Ga 4s": {"electrons_per_atom": 1.0, "centre_eV": -6.63, "lower_mark_eV": -8.6, "upper_mark_eV": -3.3}, "Ga 4p": {"electrons_per_atom": 2.3, "centre_eV": -2.4, "lower_mark_eV": -7.2, "upper_mark_eV": -0.6}}, "states_at_the_fermi_level_per_eV_per_atom": 0.47, "mean_states_per_eV_per_atom_in_ranges_from_the_fermi_level": {"−1.5 to 0 eV": 0.81, "−0.3 to 0 eV": 0.46, "0 to 0.3 eV": 0.49, "0 to 1.5 eV": 0.43}, "shares_at_the_fermi_level_percent": {"Zr 4d": 41, "La 5d": 32, "Ga 4p": 20, "La 4f": 2, "Ga 4s": 1, "the rest": 3}, "states_at_the_fermi_level_per_eV_per_atom_of_its_element": {"La 5d": 0.74, "La 4f": 0.056, "Zr 4d": 0.96, "Ga 4s": 0.01, "Ga 4p": 0.16}}, "structure": {"cell": {"a": 4.217, "b": 25.294, "c": 4.108}, "sites": [["La", "4c", 0, 0.0771, 0.25], ["Zr", "4c", 0, 0.7943, 0.25], ["Ga", "4c", 0, 0.3738, 0.25], ["Ga", "4c", 0, 0.4747, 0.25], ["Ga", "4c", 0, 0.6846, 0.25]], "relaxed_in": "r²SCAN", "starting_structure": "a calculated one from the Alexandria database"}, "ground_state": {"method": "r²SCAN", "program": "our DFT code", "energy_above_hull_meV_per_atom": 89, "magnetic_order": "none"}, "notes_on_the_results": {"notes": ["Within 1.5 eV of the Fermi level the density of states, per eV and atom and averaged over about 0.1 eV, is highest (1.11) at −0.85 eV. It stays above half of that from −2.12 to −0.33 eV, which reaches beyond those 1.5 eV. Within 1.5 eV of the Fermi level it is lowest (0.22) at +0.85 eV."]}, "run_times": {"this_property": ["Our DFT code, r²SCAN single point with density of states (10 atoms, 9×9×9 k-mesh, 16×16×16 k-mesh for the density of states): 62 s on 16 vCPUs (AMD EPYC)."]}}